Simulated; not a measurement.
{"film": "amorphous In–Ga oxide (In:Ga = 1:1)", "defect": "one added Cl", "series": "Added Cl atoms in amorphous In–Ga oxide (In:Ga = 1:1), from site to site", "method": "Plane-wave PAW DFT in our DFT code, at the one k-point (¼, ¼, ¼) and at the film's own fixed lattice. r²SCAN found the structures, with the middle of a smooth cutoff at 330 eV in the searches and then at 540 eV. HSE06, DD-PBE0 and HISS are single points at those structures, at 510 eV. DD-PBE0 has 1/ε∞ = 0.275 of exact exchange, by the film's calculated ε∞, and HISS is a double range-separated hybrid. An even number of electrons was relaxed without spin, and then tested for a lower magnetic state in r²SCAN, but not in the hybrids. \"HSE06, relaxed\" is no single point, but has each structure converged again in HSE06. At each charge DFT relaxed starting structures about the site. Where a first round of those gave a form of the wanted sort, with an even number of electrons, a learned potential proposed more. The lowest form of that sort was taken, which needn't be the lowest in the cell. Where hops were searched, it then settled, step by step, into any lower minimum that it reaches with its charge kept, either over less than 0.2 eV or, if that minimum is no hop away, by a way no higher than its lowest hop. The film wasn't annealed about it. Only the ion Cl⁻ was searched, between the film's atoms or in the place of an O that it pushes out. The first starts lay within about 3.5 Å of the chosen O, and were followed wherever they relaxed to. A formation energy has the Fermi level at the same method's conduction edge, counts Cl from ½Cl₂ at rest, and has Kumagai and Oba's correction for a charge's images. The edges are from a 2×2×2 mesh through Γ. Electrons that spread over more than a quarter of the atoms are the band's, and give no value. Atoms' charges and spins, lengths and harmonic wavenumbers are r²SCAN's, the last with all but the defect's own atoms held. A free energy adds the ideal gases, those atoms' modes and an O₂'s spin states, less the chosen O's three modes for each O of the film that those atoms include or replace, and no other change in the film's vibrations or edges. To see whether the glass itself had relaxed, each of r²SCAN's forms was undone and relaxed, which can miss a gain. A form one hop away wasn't, and may include one. It's the end of a hop that was recorded, and others may end lower. In, Ga and Zn count as bonded to O, F or N within 2.65, 2.35 and 2.5 Å, and to Cl within 0.35 more. Two anions are bonded within 2.1 Å, or 2.3 with Cl. A metal's count of O leaves out an added O₂. Its bond to O is broken or made if it passes that length by 0.15 Å on both sides. Coordinates are in Å from the middle of the defect's anions, or from the O that has most of a lone hole, as are a form's distances to the chosen site and to other forms. The film's change leaves out any atom that is added or taken out, with its bonds.", "film's_making": "The film is modelled by 8 cubic, periodic and stoichiometric cells of 180 atoms, with no surface and no hydrogen of their own. A learned potential cooled each from a melt, at 10 K/ps from 1,900 to 700 K, at no pressure. r²SCAN relaxed the cells to zero pressure, though a cube keeps a shear stress of about 1 GPa, and aged them: it put a vacancy (neutral, and +2) or a proton at each O, or a hydride beside each metal atom, relaxed, undid that and relaxed again, and kept any form that was over 0.04 eV lower with no O–O or metal–metal bond. A wider search can still find lower ones. A sputtered or ALD film isn't made so, and its structure may differ.", "known_errors": "At 30 sites of ten such defects in three compositions, r²SCAN's search was repeated with up to twice the starts and other random shakes. Of their 55 forms, 51 kept their energy within 0.05 eV. The other four differed by 0.3 to 0.5 eV (20 to 35% of r²SCAN's mean gap), two each way, so a search can miss a lower form. In cells four times as large, relaxed again in r²SCAN at the lower cutoff and with no new search, 55 formation energies moved by 0.13 eV, and 39 levels by 0.12 (root mean squares; both about 9% of that gap). Those of charged added O, of two holes and of two trapped electrons moved by up to 0.5. At the same structures, 16 r²SCAN levels differed in VASP by 0.04 eV, and 47 formation energies by 0.08 (root mean squares; 3 and 6% of that gap).", "lab_check": "No energy or level of this defect in an amorphous film was compared with a measurement, so those and their trends with composition are unchecked. In crystals, the enthalpies of making ZnCl₂, GaCl₃ and InCl₃ from their metals' oxides and Cl₂, with O₂ given off, were compared with measured ones, at 298 K and with r²SCAN's harmonic modes. HSE06's were 0.06 eV off for each Cl (a root mean square; 25% of these small enthalpies), within our bar of 0.2 eV, r²SCAN's 28%, DD-PBE0's 24% and HISS's 9%. HSE06's changes between metals were off by 12% of the measured changes, within our bar of 50%. None has dispersion, which would lower these open crystals, so errors may cancel there. HSE06's gap of amorphous InGaZnO₄ is 21% under measured ones, and DD-PBE0's and HISS's are 8 to 9% over.", "cell": {"atoms": "In36 Ga36 O108", "side_Å": 13.16, "film's_density_g/cm³": 6.02}, "site": "cell 8, site 73, an O that was chosen at random, apart from its cell's others", "cell's_gap_eV": {"r²SCAN": 1.48, "HSE06": 2.55, "DD-PBE0": 3.5, "HISS": 3.57, "HSE06, relaxed": 2.63}, "calculated_static_permittivity_in_the_correction": 12.9, "charges": [{"charge": "−1", "starting_structures": "54", "it_is": "a chloride ion", "its_anions": [{"atom": "Cl", "its_metals_(and_how_many_O_each_has)": "Ga at 2.24 Å (4 O), In at 2.49 Å (4 O)", "Bader_charge_e": -0.61}], "from_the_chosen_site_Å": 3.4, "film's_change": {"furthest_move": "O by 3.55 Å", "move_over_0.5_Å": "2 O and 1 Ga", "bonds_broken": "1 In–O and 2 Ga–O", "bonds_made": "2 In–O and 3 Ga–O"}, "atoms_within_3.5_Å_xyz": "Cl 0.00 0.00 0.00; Ga 0.17 2.07 0.84; In -1.83 -1.55 0.67; O -0.99 -2.55 -0.91; Ga 2.56 -1.22 0.93; O 1.26 -2.61 0.81; O 0.42 2.88 -0.82; O 3.07 -0.09 -0.43; O 2.05 2.04 1.32; O -1.62 2.81 0.63; O -2.24 1.40 -2.07; O 2.05 -0.71 2.62; O -2.81 -0.28 2.02", "its_own_atoms'_wavenumbers_cm⁻¹": [335, 209, 123], "formation_energy_eV": {"r²SCAN": -0.5, "HSE06": -0.33, "DD-PBE0": -0.79, "HISS": -0.9, "HSE06, relaxed": -0.36}, "of_which_the_images'_correction_in_r²SCAN_eV": 0.08, "to_add_for_a_free_energy_eV": {"against": "1 bar of Cl₂", "100 °C": 0.35}}], "note_on_the_runs": "A run of rough relaxations has up to four, with the time of all and the steps of the longest.", "run_times": ["rough r²SCAN relaxations of a search, in our DFT code, 16 runs (180 to 181 atoms): 104 to 1,389 s each on 4 vCPUs (AMD EPYC, Intel Xeon).", "relaxations with a learned potential, and not DFT (181 atoms): 9 s on one shared H100.", "r²SCAN relaxation and single point, in our DFT code (181 atoms): 291 s on 8 vCPUs (AMD EPYC).", "single points in HSE06, DD-PBE0, HISS, with the search for lower states, in our DFT code (181 atoms): 52 s on one H100.", "HSE06 relaxation and single point, in our DFT code (181 atoms): 27 s on one H100.", "r²SCAN force constants by finite differences, in our DFT code, 2 runs (180 to 181 atoms): 312 to 1,030 s each on 8 vCPUs (AMD EPYC, Intel Xeon).", "the molecule Cl₂ in each method, with its modes, in our DFT code (2 atoms): 314 s on 8 vCPUs (Intel Xeon).", "rough r²SCAN relaxations of a search, in our DFT code (180 atoms): 45 s on 8 vCPUs (AMD EPYC).", "r²SCAN relaxation and single point, in our DFT code (180 atoms): 12 s on one H200.", "single points in HSE06, DD-PBE0, HISS, with the search for lower states, in our DFT code (180 atoms): 46 s on one H200.", "HSE06 relaxation and single point, in our DFT code (180 atoms): 25 s on one H200.", "single points in r²SCAN, HSE06, DD-PBE0, HISS, with the search for lower states, in our DFT code (180 atoms): 130 s on one H200.", "single points in HSE06, with the search for lower states, in our DFT code (180 atoms): 44 s on one H200."]}